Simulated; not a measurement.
{"formula": "Cs2Tl3Pb", "space_group": "C2/c", "property": "relaxed structure and formation energy", "method": {"name": "r²SCAN", "program": "our DFT code", "known_error": "On alloys and other crystals with few anions or none in our tests, it missed measured formation enthalpies by 0.05 eV per atom and volumes by 1.5% on average. Its competing phases and elements may have used any of our builds. Put on one zero, their energies agreed within 0.13 meV per atom in nine of ten, but about one magnetic run in fifty ended in another state."}, "notes": ["A learned potential took the relaxation's first steps, and DFT finished it. No distortion of lower symmetry was looked for, except any that an order of spins or orbitals brings, so the crystal may be unstable against one.", "The values with spin–orbit coupling rest on a further run, with no atom moved. All the others leave it out. In our tests on six compounds, our DFT code and VASP differed by 0.01 eV per atom on average in the coupling's effect on the formation energy.", "The hull is built from a list of measured and predicted phases of these elements, in the same method. Most of those were relaxed by a learned potential and then loosely by DFT, which in a few left the potential's cell as it was.", "Without spin–orbit coupling, which lowers free atoms of Tl, Pb, Bi and Po, the cohesive energy is too high.", "The states at the Fermi level are averaged over about 0.1 eV.", "A label such as Tl1 counts that element's sites, in the structure's order.", "The formation energy is relative to bcc Cs, hcp Tl and fcc Pb.", "Our list of phases has no other structure of this formula, so none was compared."], "caution": "Some of these results are doubtful; see the notes after them.", "values": {"formation_energy_eV_per_atom": -0.203, "energy_above_hull_meV_per_atom": 29, "cohesive_energy_eV_per_atom": 1.94, "band_gap_eV": 0.0, "states_at_fermi_level_per_eV_per_atom": 0.35, "unenhanced_sommerfeld_coefficient_mJ_per_K2_per_mol_of_atoms": 0.83, "density_g_per_cm3": 6.82, "volume_Å3_per_atom": 44.08, "magnetic_order": "none", "formation_energy_with_spin_orbit_eV_per_atom": -0.247, "band_gap_with_spin_orbit_eV": 0.0, "states_at_fermi_level_with_spin_orbit_per_eV_per_atom": 0.58, "dimensions_of_bonding": 3, "is_polar": false, "nearest_neighbours_Å": {"Tl–Pb": 3.2, "Tl–Tl": 3.23, "Cs–Tl": 3.93}, "neighbours": {"Cs": "6 Tl at 3.93 to 4.25 Å, 2 Pb at 4.09 and 4.10 Å and 2 Cs at 4.22 Å", "Tl1": "4 Tl at 3.23 Å, 1 Pb at 3.31 Å and 4 Cs (2 at 4.05 and 2 at 4.07 Å)", "Tl2": "2 Pb at 3.20 Å, 3 Tl (2 at 3.23 and 1 at 3.53 Å) and 4 Cs (2 at 3.93, 1 at 4.23 and 1 at 4.25 Å) [2 more Tl at 4.22 Å]", "Pb": "5 Tl (4 at 3.20 and 1 at 3.31 Å) and 4 Cs (2 at 4.09 and 2 at 4.10 Å)"}, "lowest_mixture_of_other_formulas": [{"formula": "CsTl4", "space_group": "I4/mmm", "share_of_atoms": 0.455, "formation_energy_eV_per_atom": -0.121, "structure_is_from": "Alexandria"}, {"formula": "CsPb", "space_group": "I4_1/acd", "share_of_atoms": 0.333, "formation_energy_eV_per_atom": -0.406, "structure_is_by_analogy": true}, {"formula": "Cs5Tl9", "space_group": "P-62m", "share_of_atoms": 0.212, "formation_energy_eV_per_atom": -0.195, "structure_is_by_analogy": true}], "energy_above_that_mixture_meV_per_atom": 29}, "structure": {"cell": {"a": 15.506, "b": 8.398, "c": 8.442, "beta": 105.79}, "sites": [["Cs", "8f", 0.1597, 0.0016, 0.08], ["Tl", "4e", 0, 0.2996, 0.25], ["Tl", "8f", 0.1184, 0.5003, 0.0592], ["Pb", "4e", 0, 0.6937, 0.25]], "relaxed_in": "r²SCAN", "before_relaxation": {"source": "a calculated one from the Alexandria database", "space_group": "C2/c", "cell": {"a": 15.407, "b": 8.393, "c": 8.916, "beta": 106.78}, "sites": [["Cs", "8f", 0.1593, 0.0002, 0.0787], ["Tl", "4e", 0, 0.2946, 0.25], ["Tl", "8f", 0.1178, 0.4986, 0.0596], ["Pb", "4e", 0, 0.6873, 0.25]]}}, "notes_on_the_results": {"notes": ["The relaxed crystal is itself among the listed phases, one from Alexandria.", "No moments survive from a start with parallel spins. The first, coarse run had moments, which died in the relaxation.", "Spin–orbit coupling's change in the states at the Fermi level is so large that it may come from a sharp peak in the density of states, and is then unreliable."]}, "run_times": {"relaxation_and_ground_state": ["The learned potential PET-MAD, first guess at the structure, which DFT may not use (12 atoms): 15 s on 4 vCPUs (AMD EPYC).", "Our DFT code, r²SCAN single point, 2 runs (12 atoms): 18 s (72 k-points, light settings) and 23 s (3×3×3 k-mesh, spin-polarised) on 4 vCPUs (Intel Xeon).", "Our DFT code, r²SCAN single point (12 atoms, 72 k-points, spin-polarised, light settings): 13 s on 16 vCPUs (Intel Xeon).", "Our DFT code, r²SCAN relaxation, 3 runs (12 atoms): from 41 s (96 k-points, spin-polarised, 6 steps) to 46 s (180 k-points, 5 steps) on 16 vCPUs (Intel Xeon), summing to 2.2 min.", "Our DFT code, r²SCAN single point with band energies (12 atoms, 96 k-points, bands at 149 k-points): 11 s on 16 vCPUs (AMD EPYC).", "Our DFT code, r²SCAN single point with density of states (12 atoms, 48 k-points, 384-point k-mesh for the density of states): 10 s on 16 vCPUs (Intel Xeon).", "Our DFT code, r²SCAN+SOC single point with density of states (12 atoms, 48 k-points, 384-point k-mesh for the density of states): 32 s on 16 vCPUs (AMD EPYC).", "Together these used 57 vCPU-minutes."]}}